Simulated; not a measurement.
{"step": "CH2CCHCCH* → CH2CCHC* + CH*", "face": "θ-CuAl₂(001)", "about": "Part of a network of reactions for the thermal atomic layer deposition of CuAl2 on itself. The slab was cut from the crystal at rev-vdW-DF2's lattice (a = 6.044, c = 4.870 Å), and is 7.1 Å thick, with its lowest 55% of atoms held and Al outermost. In rev-vdW-DF2 it had the lowest surface energy of 29 endings of 9 low-index faces that aren't polar, each in its smallest cell, at chemical potentials midway between those of the film's equilibria with its two neighbouring solids. In rev-vdW-DF2's tests of this slab with Cl, CO and an adatom, a finer k-mesh than the energies' moved an energy of adsorption by up to 0.07 eV (5.8%), a wider cell (where the site was the same) by 0.02 eV (1.8%), and more held layers by 0.10 eV (8.0%), where the percentages are of those energies' mean size. The film is taken to be this form of the crystal, though it may grow in another, or be amorphous.", "method": "Plane-wave PAW DFT in our DFT code. rev-vdW-DF2 made the structures and vibrations, from starts that learned potentials proposed, and r²SCAN+rVV10, optB88-vdW and RPBE are single points on those structures. optB88-vdW is close kin to rev-vdW-DF2, so their agreement shows little, and RPBE has no dispersion, so it binds large fragments too weakly. A star marks what is adsorbed. Each fragment is alone in its cell on a clean face, where a film that grows is crowded and rough. Energies are electronic, with no zero-point energy unless they say so. The slab is Al64Cu24, with its lowest 48 atoms held, in a cell of 1.46 nm² by 22.5 Å, with a dipole correction. Its k-mesh is 3×3 for structures and 3×3 for energies, which are extrapolated from a Gaussian smearing of 0.2 eV. Each energy had a search for lower electronic states. rev-vdW-DF2's also tested for a magnet, and the other methods have spin only where it found one. Wavenumbers are with the slab held still, so by the reduced mass the stretch of a bond to one of its atoms is too low, by up to about half where that atom is much the lighter. Reactants and products are each at their lowest found, and apart, from runs that aren't among those timed here. Free molecules and solids were relaxed in rev-vdW-DF2 too, in cells and meshes of their own, and each method has one cutoff for them and the slab. Atoms count as bonded within 1.22 times the sum of their covalent radii plus 0.1 Å, and hollows of different stacking aren't told apart.", "search": "The learned potential PET-MAD began 18 scans and 40 guesses with the bonds half made, and refined the lowest, which it also tried at 24 other places. Another learned potential climbed from 32 copies of the lowest tops. DFT tried 3 of the lowest paths, and a lower one may exist. Moves between sites and conformers are taken to be faster than the step. One calculator jumped between all these structures, which is the likely cause of any warning on its trajectory's energy.", "known_errors": ["Against 15 barriers of small molecules on Ru, Rh, Ir and NiAl, derived from measurements (three are those of functionals that match molecular beams, one of them RPBE), the mean absolute error was 0.41 eV (46% of the mean size) in rev-vdW-DF2, 0.50 (55%) in r²SCAN+rVV10, 0.35 (39%) in optB88-vdW and 0.16 (18%) in RPBE. On average rev-vdW-DF2 put the 7 from the gas 0.56 eV (77%) too low, the 5 splittings on the surface 0.29 eV (31%) too low and the 3 recombinations 0.28 eV (22%) too high. In rev-vdW-DF2, 29 differences between them of over 0.2 eV (0.87 on average) were 58% off, and 86% had the right sign. So rev-vdW-DF2 missed our pass mark (0.2 eV and 25%, with differences under 50% off and 85% right in sign). RPBE met it. Trends between faces are barely tested. No measured case had a halogen, a precursor or a large ligand, or was on Mo or a silicide.", "A random 162 steps were searched again on PET-MAD alone, about three times as hard and from another seed. In rev-vdW-DF2 its top was over 0.1 eV lower (about 14% of a typical barrier) in 24, and that much higher in 11. Only 10 of the lower ones were converged saddles that lead to the products, and those were at most 0.5 eV lower.", "As a test of the program alone, VASP made r²SCAN+rVV10 single points on the same structures for 1099 steps of smaller fragments without spin. Its barriers differed from our DFT code's by a mean 0.004 eV (0.6% of their mean size), and by at most 0.03."], "outcome": "The top is a saddle that was converged on DFT's forces, with a negative curvature along its mode. DFT relaxations from its two sides gave the structures before and after it. Those could stop at 0.05 eV/Å, so either may be a shelf and no true minimum.", "top_above_the_reactants_eV": {"rev-vdW-DF2": 1.11, "r²SCAN+rVV10": 0.94, "optB88-vdW": 1.16, "RPBE": 1.29, "range": "0.35 eV, 31% of their mean size (0.22 eV without RPBE)"}, "top_above_the_free_molecule_eV": {"rev-vdW-DF2": -2.32, "r²SCAN+rVV10": -2.72, "optB88-vdW": -2.34, "RPBE": -1.13, "range": "1.59 eV, 75% of their mean size (0.40 eV without RPBE)", "signs": "agree"}, "reaction_energy_eV": {"rev-vdW-DF2": -0.34, "r²SCAN+rVV10": -0.5, "optB88-vdW": -0.37, "RPBE": -0.27, "range": "0.23 eV, 62% of their mean size (0.16 eV without RPBE)", "signs": "agree"}, "rates": {"about": "By transition-state theory, at kT/h over the highest in free energy of the top and the two sides, with no tunnelling, diffusion or count of equivalent paths. Where two fragments meet, a constant is per site, and is to be multiplied by both coverages. The adsorbate's atoms vibrate harmonically on a rigid slab, with imaginary modes and those under 50 cm⁻¹ raised to that, which understates the entropy of what is loosely bound.", "°C": [200, 300, 400], "forward": {"rev-vdW-DF2_zero_point_change_to_the_top_eV": -0.09, "rev-vdW-DF2_prefactor_over_the_top_at_300_°C_per_s": "7.8e+12", "log10_rate_constant_per_s": {"rev-vdW-DF2": [2.0, 3.9, 5.3], "r²SCAN+rVV10": [3.8, 5.4, 6.6], "optB88-vdW": [1.5, 3.5, 5.0], "RPBE": [0.0, 2.3, 4.0], "range": [3.8, 3.1, 2.6], "range_without_RPBE": [2.3, 1.9, 1.6]}}, "backward": {"rev-vdW-DF2_zero_point_change_to_the_top_eV": -0.02, "rev-vdW-DF2_prefactor_over_the_top_at_300_°C_per_s": "8.6e+12", "log10_rate_constant_per_s": {"rev-vdW-DF2": [-2.3, 0.4, 2.3], "r²SCAN+rVV10": [-2.2, 0.5, 2.3], "optB88-vdW": [-3.2, -0.4, 1.6], "RPBE": [-3.5, -0.6, 1.4], "range": [1.3, 1.1, 0.9], "range_without_RPBE": [1.0, 0.9, 0.7]}}, "from_the_gas": {"about": "Of an ideal gas that is trapped at every collision, and then either leaves or takes this step, on 15 sites a nm².", "collisions_per_site_and_s_at_10_Pa": [10000.0, 9200.0, 8500.0], "log10_chance_per_collision": {"rev-vdW-DF2": [0.0, 0.0, 0.0], "r²SCAN+rVV10": [0.0, 0.0, 0.0], "optB88-vdW": [0.0, 0.0, 0.0], "RPBE": [0.0, 0.0, 0.0], "range": [0.0, 0.0, 0.0], "range_without_RPBE": [0.0, 0.0, 0.0]}}}, "in_rev-vdW-DF2": {"apart": {"CH2CCHCCH*": "C to 2 Al (×2); C to 1 Al (×2)", "CH*": "C to 3 Al", "CH2CCHC*": "C to 3 Al and 1 Cu; C to 1 Al (×2); C to 2 Al"}, "along_the_path": {"before": {"eV_against_the_top_on_the_structures_mesh": -0.67, "parting_C1–C3_Å": 1.54, "bonded": "C to 3 Al; C to 2 Al and 1 Cu; C to 2 Al; C to 1 Al"}, "top": {"eV_against_the_top_on_the_structures_mesh": 0.0, "parting_C1–C3_Å": 2.15, "bonded": "C to 3 Al; C to 3 Al and 1 Cu; C to 1 Al (×3)"}, "after": {"eV_against_the_top_on_the_structures_mesh": -1.01, "parting_C1–C3_Å": 3.1, "bonded": "C to 3 Al; C to 2 Al and 1 Cu; C to 1 Al (×3)"}}, "at_the_top": {"bonds_to_the_slab_Å": {"C1–Al(s)": [2.03, 2.03, 2.08], "C3–Al(s)": [1.98, 2.24, 2.44], "C3–Cu(s)": [1.98], "C4–Al(s)": [2.31], "C6–Al(s)": [1.99], "C7–Al(s)": [2.1]}, "own_bonds_Å": {"C1–H2": 1.1, "C3–C4": 1.47, "C4–H5": 1.1, "C4–C6": 1.41, "C6–C7": 1.46, "C7–H8": 1.1, "C7–H9": 1.1}, "bader_charge_e": -4.26, "bader_charges_e": {"C1": -1.71, "H2": 0.04, "C3": -1.16, "C4": -0.26, "H5": 0.03, "C6": -0.67, "C7": -0.55, "H8": 0.01, "H9": 0.01}, "work_function_eV": {"clean": 4.06, "with_it": 3.87}, "d_band_centre_of_the_bonded_atoms_when_clean_eV": -3.8, "largest_move_of_a_slab_atom_Å": 0.68, "wavenumbers_cm-1": "297i 186 220 266 322 350 388 423 429 477 514 631 650 726 775 794 913 980 1086 1115 1226 1329 1399 2919 2936 2983 2996", "structure_Å": "C1 0.00 0.00 1.28; H2 0.10 -0.14 2.37; C3 0.80 1.93 0.79; C4 0.97 3.04 1.74; H5 1.52 2.86 2.67; C6 0.45 4.32 1.48; C7 0.93 5.56 2.08; H8 0.12 6.28 2.31; H9 1.63 5.47 2.92; Al(s) -1.44 1.07 0.34; Al(s) -0.47 -1.57 0.00; Al(s) 1.74 0.28 0.27; Cu(s) 0.33 2.24 -1.10; Al(s) 2.53 3.13 0.04; Al(s) -0.69 4.33 -0.15; Al(s) 1.72 6.51 0.38"}}, "notes": ["No barrier was sought between the gas and its adsorbed state."], "doubts": ["Some of these results are doubtful; see the notes after them."], "notes_on_the_results": {"doubts": ["CH2CCHC* moves an atom of the slab by 0.8 Å, so it doesn't simply lie on the face as that was cut."]}, "run_times": ["a search for a fragment's poses with the learned potential PET-MAD (97 atoms): 506 s on 16 vCPUs (AMD EPYC).", "a search for a step's saddles with the learned potential PET-MAD (97 atoms): 414 s on 16 vCPUs (AMD EPYC).", "rev-vdW-DF2 search for a saddle and its ends in our DFT code, with the learned potential PET-MAD choosing the steps (97 atoms): 1,097 s on 16 vCPUs (AMD EPYC).", "rev-vdW-DF2 relaxation of a slab in our DFT code (88 atoms): 45 s on 16 vCPUs (AMD EPYC).", "rev-vdW-DF2 single point on a slab in our DFT code, with a search for lower electronic states, 3 runs (88 to 97 atoms): 23 to 304 s each on 16 vCPUs (AMD EPYC).", "r²SCAN+rVV10 single point on a slab in our DFT code, with a search for lower electronic states, 2 runs (88 to 97 atoms): 96 to 160 s each on 16 vCPUs (AMD EPYC).", "optB88-vdW single point on a slab in our DFT code, with a search for lower electronic states, 2 runs (88 to 97 atoms): 29 to 62 s each on 16 vCPUs (AMD EPYC).", "RPBE single point on a slab in our DFT code, with a search for lower electronic states, 2 runs (88 to 97 atoms): 28 to 43 s each on 16 vCPUs (AMD EPYC).", "searches for saddles and their ends with a learned potential, and not DFT (97 atoms): 20 s on one shared H100.", "rev-vdW-DF2 force constants of an adsorbate by finite differences in our DFT code, 2 runs (97 atoms): 552 to 680 s each on 16 vCPUs (AMD EPYC)."]}